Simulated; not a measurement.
{"formula": "Ho3Au3Sb4", "space_group": "I-43d", "property": "relaxed structure and formation energy", "method": {"name": "r²SCAN", "program": "our DFT code", "known_error": "On compounds of trivalent lanthanides with 4f in the core in our tests, it missed measured volumes by 1.5% and five formation enthalpies by 0.1 eV per atom on average. Its competing phases and elements may have used one too. Put on one zero, their energies agreed within 0.13 meV per atom in nine of ten, but about one magnetic run in fifty ended in another state."}, "notes": ["A learned potential took the relaxation's first steps, and DFT finished it. No distortion of lower symmetry was looked for, except any that an order of spins or orbitals brings, so the crystal may be unstable against one.", "The values with spin–orbit coupling rest on a further run, with no atom moved. All the others leave it out.", "The hull is built from a list of measured and predicted phases of these elements, in the same method. Most of those were relaxed by a learned potential and then loosely by DFT, which in a few left the potential's cell as it was.", "Our list of phases has no other structure of this formula, so none was compared.", "Ho is calculated as trivalent, with its 4f electrons held in the core, so their moment and levels are left out. Its PAW file is pslibrary's, regenerated with an added f projector that was set by agreement with VASP.", "Holding 4f in the core leaves false steps in formation energy from one lanthanide to the next. The energy above the hull mostly cancels these steps. A frozen 4f shell overstates the lanthanides' contraction. In our r²SCAN tests against measured cells, insulators' volumes were typically 2% too large with Pr or Nd and 1 to 2% too small with Dy to Tm, against 0.5% too large with Y, La or Lu.", "Its values with spin–orbit coupling are our DFT code's without it, plus the changes that VASP finds in r²SCAN, since our DFT code can't add it with our PAW files that hold 4f electrons in the core."], "caution": "Some of these results are doubtful; see the notes after them.", "structure": {"cell": {"a": 9.854}, "sites": [["Ho", "12a", 0.375, 0, 0.25], ["Au", "12b", 0.875, 0, 0.25], ["Sb", "16c", 0.0878, 0.0878, 0.0878]], "relaxed_in": "r²SCAN", "before_relaxation": {"source": "a calculated one from the Materials Project", "space_group": "I-43d", "cell": {"a": 9.856}, "sites": [["Ho", "12a", 0.375, 0, 0.25], ["Au", "12b", 0.875, 0, 0.25], ["Sb", "16c", 0.0879, 0.0879, 0.0879]]}}, "values": {"formation_energy_eV_per_atom": -0.92, "energy_above_hull_meV_per_atom": 0, "band_gap_eV": 0.78, "gap_is_direct": false, "least_direct_gap_eV": 0.93, "density_g_per_cm3": 10.92, "volume_Å3_per_atom": 23.92, "magnetic_order_without_4f_moments": "none", "formation_energy_with_spin_orbit_eV_per_atom": -0.916, "band_gap_with_spin_orbit_eV": 0.69, "least_direct_gap_with_spin_orbit_eV": 0.8, "dimensions_of_bonding": 3, "is_polar": false, "nearest_neighbours_Å": {"Au–Sb": 2.77, "Ho–Au": 3.02}, "neighbours": {"Ho": "4 Au at 3.02 Å and 8 Sb (4 at 3.36 and 4 at 3.46 Å)", "Au": "4 Sb at 2.77 Å and 4 Ho at 3.02 Å", "Sb": "3 Au at 2.77 Å and 6 Ho (3 at 3.36 and 3 at 3.46 Å)"}, "shortest_distances_of_other_pairs_Å": {"Sb–Sb": 3.64}, "lowest_mixture_of_other_formulas": [{"formula": "HoAuSb", "space_group": "P6_3/mmc", "share_of_atoms": 0.45, "formation_energy_eV_per_atom": -0.97, "structure_is_by_analogy": true}, {"formula": "Ho3Au2Sb3", "space_group": "P6_3/mmc", "share_of_atoms": 0.4, "formation_energy_eV_per_atom": -1.07, "structure_is_by_analogy": true}, {"formula": "AuSb2", "space_group": "Pa-3", "share_of_atoms": 0.15, "formation_energy_eV_per_atom": -0.059, "structure_is_from": "the Materials Project"}], "energy_above_that_mixture_meV_per_atom": -46}, "notes_on_the_results": {"notes": ["The formation energy is relative to hcp Ho (taken without spin, though weak 5d moments would lower it by about 20 meV per atom), fcc Au and rhombohedral Sb.", "The relaxed crystal is itself among the listed phases, one from the Materials Project, and the Materials Project or the COD lists a sample in its space group.", "No moments survive from a start with parallel spins.", "The band gap is indirect, from a point near k = (0.29, 0.29, 0) to Γ. At their nearest, the two edges' k-points lie 0.26 Å⁻¹ apart. The least direct gap lies at Γ. Here k is in the reciprocal axes of the conventional cell.", "In VASP's r²SCAN, the gap with spin–orbit coupling is 0.69 eV, against 0.78 eV without it.", "Without spin–orbit coupling, a narrow gap in r²SCAN of a compound of Sb, Te, Hg or Tl can be too wide as well as too narrow."]}, "run_times": {"relaxation_and_ground_state": ["The learned potential PET-OMat, first guess at the structure, which DFT may not use (20 atoms): 9 s on 4 vCPUs (AMD EPYC).", "Our DFT code, r²SCAN single point, 3 runs (20 atoms): from 18 s (3×3×3 k-mesh, spin-polarised) to 59 s (5×5×5 k-mesh) on 4 vCPUs (Intel Xeon), summing to 2.0 min.", "Our DFT code, r²SCAN relaxation (20 atoms, 4×4×4 k-mesh, 4 steps): 9 s on 16 vCPUs (AMD EPYC).", "Our DFT code, r²SCAN single point with band energies, 2 runs (20 atoms, 4×4×4 k-mesh): 26 s (bands at 11 k-points) and 76 s (bands at 33 k-points) on 4 vCPUs (Intel Xeon 6975P-C)."]}}